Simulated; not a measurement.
{"formula": "YAlS3", "space_group": "Pnma", "property": "infrared spectrum", "method": {"name": "r²SCAN, from the harmonic vibrations at Γ and the Born charges", "program": "dft", "known_error": "In our tests of r²SCAN on 200 measured infrared and Raman lines of 41 crystals, half of the frequencies were within 1.6% and nine in ten within 7%, soft ones worst, but no intensity was compared with a measurement."}, "notes": ["By symmetry, the optical modes are 7Ag + 5B1g + 7B2g + 5B3g, seen in Raman spectra alone; 9B1u + 7B2u + 9B3u, seen in infrared spectra alone; and 8Au, seen in neither.", "Only a few kinds of bond are examined in naming a mode's motion, so it may also stretch others.", "The lines are at their harmonic, transverse frequencies. Stability away from Γ wasn't calculated. Intensities are areas, averaged over directions and for a mole of the formula as it's written. A relative one has the largest as 100, and is null where symmetry forbids the line. Brackets give the direction of the field that is absorbed. Only the main shares of the kinetic energy are given.", "The remaining notes are on the crystal's structure and ground state.", "The gap in r²SCAN is typically 20 to 30% too narrow, by our tests."], "caution": "Some of these results are doubtful; see the notes after them.", "values": {"infrared_active_lines": 25, "strongest_line_cm-1": 251, "its_intensity_km_per_mol": 705, "total_intensity_km_per_mol": 3555, "highest_polar_longitudinal_frequency_cm-1": 421, "lines": [{"frequency_cm-1": 61, "symmetry": "Au", "relative_intensity": null, "raman_active": false, "kinetic_energy": "Y 54%, S 38%"}, {"frequency_cm-1": 98, "symmetry": "B2g", "relative_intensity": null, "raman_active": true, "kinetic_energy": "Y 86%"}, {"frequency_cm-1": 102, "symmetry": "Ag", "relative_intensity": null, "raman_active": true, "kinetic_energy": "Y 75%, S 25%"}, {"frequency_cm-1": 105, "symmetry": "B3u (∥ a)", "relative_intensity": 1, "raman_active": false, "kinetic_energy": "Y 70%, S 18%"}, {"frequency_cm-1": 110, "symmetry": "B1u (∥ c)", "relative_intensity": 0, "raman_active": false, "kinetic_energy": "Y 55%, S 24%, Al 21%"}, {"frequency_cm-1": 112, "symmetry": "B3g", "relative_intensity": null, "raman_active": true, "kinetic_energy": "Y 94%"}, {"frequency_cm-1": 115, "symmetry": "B1g", "relative_intensity": null, "raman_active": true, "kinetic_energy": "Y 62%, S 38%"}, {"frequency_cm-1": 126, "symmetry": "Ag", "relative_intensity": null, "raman_active": true, "kinetic_energy": "Y 84%, S 16%"}, {"frequency_cm-1": 140, "symmetry": "B2u (∥ b)", "relative_intensity": 22, "raman_active": false, "kinetic_energy": "S 62%, Y 22%, Al 17%"}, {"frequency_cm-1": 143, "symmetry": "Au", "relative_intensity": null, "raman_active": false, "kinetic_energy": "Al 57%, S 25%, Y 18%"}, {"frequency_cm-1": 147, "symmetry": "B2u (∥ b)", "relative_intensity": 2, "raman_active": false, "kinetic_energy": "Al 55%, Y 25%, S 20%"}, {"frequency_cm-1": 147, "symmetry": "Au", "relative_intensity": null, "raman_active": false, "kinetic_energy": "S 45%, Al 36%, Y 19%"}, {"frequency_cm-1": 148, "symmetry": "B1u (∥ c)", "relative_intensity": 7, "raman_active": false, "kinetic_energy": "Y 56%, Al 24%, S 21%"}, {"frequency_cm-1": 156, "symmetry": "B2g", "relative_intensity": null, "raman_active": true, "kinetic_energy": "Y 78%, S 22%"}, {"frequency_cm-1": 162, "symmetry": "B3u (∥ a)", "relative_intensity": 1, "raman_active": false, "kinetic_energy": "Al 54%, Y 28%, S 18%"}, {"frequency_cm-1": 180, "symmetry": "B1u (∥ c)", "relative_intensity": 81, "raman_active": false, "kinetic_energy": "Al 58%, S 36%", "motion": "stretches Al–S"}, {"frequency_cm-1": 185, "symmetry": "Au", "relative_intensity": null, "raman_active": false, "kinetic_energy": "S 56%, Al 41%"}, {"frequency_cm-1": 191, "symmetry": "B1g", "relative_intensity": null, "raman_active": true, "kinetic_energy": "S 79%, Y 21%"}, {"frequency_cm-1": 194, "symmetry": "Ag", "relative_intensity": null, "raman_active": true, "kinetic_energy": "S 81%, Y 19%"}, {"frequency_cm-1": 195, "symmetry": "B2u (∥ b)", "relative_intensity": 18, "raman_active": false, "kinetic_energy": "Al 51%, S 48%"}, {"frequency_cm-1": 196, "symmetry": "B3u (∥ a)", "relative_intensity": 46, "raman_active": false, "kinetic_energy": "S 69%, Y 17%"}, {"frequency_cm-1": 199, "symmetry": "B1u (∥ c)", "relative_intensity": 0, "raman_active": false, "kinetic_energy": "S 93%"}, {"frequency_cm-1": 200, "symmetry": "B3g", "relative_intensity": null, "raman_active": true, "kinetic_energy": "S 100%"}, {"frequency_cm-1": 202, "symmetry": "Ag", "relative_intensity": null, "raman_active": true, "kinetic_energy": "S 99%"}, {"frequency_cm-1": 208, "symmetry": "B2g", "relative_intensity": null, "raman_active": true, "kinetic_energy": "S 91%"}, {"frequency_cm-1": 210, "symmetry": "B3u (∥ a)", "relative_intensity": 26, "raman_active": false, "kinetic_energy": "S 83%"}, {"frequency_cm-1": 217, "symmetry": "B1g", "relative_intensity": null, "raman_active": true, "kinetic_energy": "S 98%"}, {"frequency_cm-1": 226, "symmetry": "Au", "relative_intensity": null, "raman_active": false, "kinetic_energy": "S 59%, Al 40%", "motion": "stretches Al–S"}, {"frequency_cm-1": 228, "symmetry": "B3g", "relative_intensity": null, "raman_active": true, "kinetic_energy": "S 98%", "motion": "stretches Al–S"}, {"frequency_cm-1": 229, "symmetry": "Ag", "relative_intensity": null, "raman_active": true, "kinetic_energy": "S 97%", "motion": "stretches Al–S"}, {"frequency_cm-1": 235, "symmetry": "B2g", "relative_intensity": null, "raman_active": true, "kinetic_energy": "S 84%, Y 16%"}, {"frequency_cm-1": 235, "symmetry": "B1g", "relative_intensity": null, "raman_active": true, "kinetic_energy": "S 91%"}, {"frequency_cm-1": 246, "symmetry": "B2u (∥ b)", "relative_intensity": 62, "raman_active": false, "kinetic_energy": "S 63%, Al 27%"}, {"frequency_cm-1": 251, "symmetry": "B1u (∥ c)", "relative_intensity": 2, "raman_active": false, "kinetic_energy": "S 61%, Y 28%"}, {"frequency_cm-1": 251, "symmetry": "B3u (∥ a)", "relative_intensity": 100, "raman_active": false, "kinetic_energy": "S 59%, Al 31%", "motion": "stretches Al–S"}, {"frequency_cm-1": 261, "symmetry": "B3u (∥ a)", "relative_intensity": 5, "raman_active": false, "kinetic_energy": "S 58%, Al 27%"}, {"frequency_cm-1": 265, "symmetry": "B2u (∥ b)", "relative_intensity": 3, "raman_active": false, "kinetic_energy": "S 52%, Al 48%", "motion": "stretches Al–S"}, {"frequency_cm-1": 274, "symmetry": "Ag", "relative_intensity": null, "raman_active": true, "kinetic_energy": "S 86%"}, {"frequency_cm-1": 294, "symmetry": "B3g", "relative_intensity": null, "raman_active": true, "kinetic_energy": "S 96%"}, {"frequency_cm-1": 300, "symmetry": "Au", "relative_intensity": null, "raman_active": false, "kinetic_energy": "S 81%", "motion": "stretches Al–S"}, {"frequency_cm-1": 306, "symmetry": "B2g", "relative_intensity": null, "raman_active": true, "kinetic_energy": "S 98%"}, {"frequency_cm-1": 311, "symmetry": "B1u (∥ c)", "relative_intensity": 0, "raman_active": false, "kinetic_energy": "S 89%"}, {"frequency_cm-1": 317, "symmetry": "Ag", "relative_intensity": null, "raman_active": true, "kinetic_energy": "S 96%"}, {"frequency_cm-1": 319, "symmetry": "B3u (∥ a)", "relative_intensity": 5, "raman_active": false, "kinetic_energy": "S 82%, Al 16%", "motion": "stretches Al–S"}, {"frequency_cm-1": 320, "symmetry": "B2g", "relative_intensity": null, "raman_active": true, "kinetic_energy": "S 95%"}, {"frequency_cm-1": 325, "symmetry": "B1u (∥ c)", "relative_intensity": 3, "raman_active": false, "kinetic_energy": "S 67%, Al 30%", "motion": "stretches Al–S"}, {"frequency_cm-1": 339, "symmetry": "B2g", "relative_intensity": null, "raman_active": true, "kinetic_energy": "S 97%"}, {"frequency_cm-1": 340, "symmetry": "B1g", "relative_intensity": null, "raman_active": true, "kinetic_energy": "S 93%", "motion": "stretches Al–S"}, {"frequency_cm-1": 342, "symmetry": "Au", "relative_intensity": null, "raman_active": false, "kinetic_energy": "Al 61%, S 38%", "motion": "stretches Al–S"}, {"frequency_cm-1": 343, "symmetry": "B1u (∥ c)", "relative_intensity": 69, "raman_active": false, "kinetic_energy": "Al 66%, S 34%", "motion": "stretches Al–S"}, {"frequency_cm-1": 346, "symmetry": "B2u (∥ b)", "relative_intensity": 15, "raman_active": false, "kinetic_energy": "Al 66%, S 33%", "motion": "stretches Al–S"}, {"frequency_cm-1": 351, "symmetry": "Au", "relative_intensity": null, "raman_active": false, "kinetic_energy": "S 58%, Al 42%", "motion": "stretches Al–S"}, {"frequency_cm-1": 354, "symmetry": "B2u (∥ b)", "relative_intensity": 34, "raman_active": false, "kinetic_energy": "S 76%, Al 24%", "motion": "stretches Al–S"}, {"frequency_cm-1": 356, "symmetry": "B3g", "relative_intensity": null, "raman_active": true, "kinetic_energy": "S 100%", "motion": "stretches Al–S"}, {"frequency_cm-1": 356, "symmetry": "B3u (∥ a)", "relative_intensity": 2, "raman_active": false, "kinetic_energy": "Al 68%, S 29%", "motion": "stretches Al–S"}, {"frequency_cm-1": 367, "symmetry": "B1u (∥ c)", "relative_intensity": 0, "raman_active": false, "kinetic_energy": "Al 61%, S 31%", "motion": "stretches Al–S"}, {"frequency_cm-1": 377, "symmetry": "B3u (∥ a)", "relative_intensity": 0, "raman_active": false, "kinetic_energy": "Al 60%, S 38%", "motion": "stretches Al–S"}]}, "structure": {"cell": {"a": 6.794, "b": 9.048, "c": 6.255}, "sites": [["Y", "4c", 0.1012, 0.25, 0.4641], ["Al", "4a", 0, 0, 0], ["S", "4c", 0.4713, 0.25, 0.6239], ["S", "8d", 0.1841, 0.5578, 0.6836]], "relaxed_in": "r²SCAN", "starting_structure": "a calculated one from the Alexandria database"}, "ground_state": {"method": "r²SCAN", "program": "dft", "energy_above_hull_meV_per_atom": 46, "magnetic_order": "none"}, "notes_on_the_results": {"notes": ["The second strongest line, at 180 cm⁻¹, is 81% as strong as the strongest, so a small error could make them change places.", "The Born charges, as means over directions and each element's atoms, are 3.95 for Y, 3.47 for Al and −2.47 for S. A line's dipole needn't follow from the mean Born charges, since their principal values run from −3.04 to −1.75 for S.", "The remaining notes are on the crystal's structure and ground state.", "Another structure of this formula, one from Alexandria in space group Ama2, lies 8 meV per atom below the crystal."]}, "run_times": {"this_property": ["r²SCAN DFPT Γ-point phonons, permittivity and Born charges with their ground state (20 atoms, 36 k-points, further k-points of its own for the field's response): 88 s on 16 vCPUs (Intel Xeon)."]}}